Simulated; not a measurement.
{"formula": "CaTiSb3", "space_group": "Pbcm", "property": "magnetic ground state among collinear orders", "method": {"name": "r²SCAN+rVV10", "program": "dft", "known_error": "On metals with no moment on V to Ni or in an f shell in our tests, it told rightly whether a magnet has a net moment or is an antiferromagnet in 4 of 7, gave moments to 7 of 18 that have no magnetic order, and made weak magnets' moments several times too large. Its competing phases and elements may have used any of our builds. Put on one zero, their energies agreed within 0.13 meV per atom in nine of ten, but about one magnetic run in fifty ended in another state."}, "notes": ["The moments are spins alone, and a site's is that within a sphere whose radius is about 0.4 of its atom's shortest bond.", "The values with spin–orbit coupling rest on a further run, with no atom moved and the spins started along c. All the others leave it out.", "The polarisation is averaged over about 0.1 eV."], "caution": "Some of these results are doubtful; see the notes after them.", "structure": {"cell": {"a": 13.475, "b": 6.15, "c": 6.207}, "sites": [["Ca", "4d", 0.1854, 0.0097, 0.25], ["Ti", "4c", 0.5895, 0.25, 0], ["Sb", "4c", 0.9966, 0.25, 0], ["Sb", "4d", 0.2815, 0.4991, 0.25], ["Sb", "4d", 0.427, 0.1204, 0.25]], "relaxed_in": "r²SCAN+rVV10", "starting_structure": "a calculated one from the Alexandria database"}, "values": {"magnetic_order": "ferromagnetic", "kind_of_order_is_decided_in_this_method": false, "net_moment_μB_per_formula_unit": 0.2, "magnetisation_T": 0.019, "site_moments_μB": {"Ti": 0.14}, "spin_polarisation_at_fermi_level_percent": 8, "with_spin_orbit": {"sizes_of_spin_moments_μB": {"Ti": 0.15}, "net_spin_moment_μB_per_formula_unit": 0.22}, "without_it_on_the_same_k_points": {"sizes_of_spin_moments_μB": {"Ti": 0.17}, "net_spin_moment_μB_per_formula_unit": 0.25}, "list_of_orders": [{"order": "spins opposed in all of the Ti–Ti pairs at 11.49 Å", "energy_meV_per_magnetic_atom": -0.1}, {"order": "parallel spins", "energy_meV_per_magnetic_atom": 0}, {"order": "no moments", "energy_meV_per_magnetic_atom": 1.9}]}, "ground_state": {"method": "r²SCAN+rVV10", "program": "dft", "energy_above_hull_meV_per_atom": 34}, "notes_on_the_results": {"notes": ["By their coarse meshes of k-points, the list's energies can be several meV off.", "The magnetic order is undecided, since the lowest states are too close to rank with confidence. The values are for one of them. DFT often gives a metal weak moments that the real one lacks, so this one's may not be real.", "This is the lowest state found from 17 collinear starts. The list's distances and energies, per Ti, are from rougher runs with fewer k-points, on the structure relaxed from parallel spins. With the two compared states relaxed and with the full k-points, none of them lies lower."]}}